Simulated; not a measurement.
{"formula": "CsCeCdSe3", "space_group": "Cmcm", "property": "magnetic ordering temperature, exchange couplings and magnons", "method": {"name": "r²SCAN+rVV10 fit to collinear orders' energies, with a classical Monte Carlo", "program": "The DFT code and UppASD 6.0.2", "known_error": "Our tests had too few crystals with such spins to give its error."}, "notes": ["The couplings are from the energies of collinear orders, with the relaxed crystal held. 12 runs were made, in cells of up to 24 atoms. The k-meshes have 12 to 24 points.", "The Curie–Weiss temperature is much rougher than an ordering temperature, and can have the wrong sign where couplings compete.", "With the same couplings, quantum spins S would have mean-field and Curie–Weiss temperatures (S + 1)/S times as large as these classical ones.", "The remaining notes are on the crystal's structure and ground state.", "r²SCAN leaves the 4f electron of trivalent Ce at the Fermi level, which can make an insulator a metal. A partly filled 4f shell has several states in r²SCAN, and a calculation can end in one that is up to 0.1 eV per atom above the lowest.", "r²SCAN+rVV10 can choose the wrong magnetic order, or give one to a crystal that really has none."], "caution": "Some of these results are doubtful; see the notes after them.", "values": {"neel_temperature_K": null}, "structure": {"cell": {"a": 4.396, "b": 15.705, "c": 11.422}, "sites": [["Cs", "4c", 0, 0.2573, 0.25], ["Ce", "4a", 0, 0, 0], ["Cd", "4c", 0, 0.5404, 0.25], ["Se", "4c", 0, 0.9396, 0.25], ["Se", "8f", 0, 0.3761, 0.5527]], "relaxed_in": "r²SCAN+rVV10", "starting_structure": "a measured one from the Crystallography Open Database"}, "ground_state": {"method": "r²SCAN+rVV10", "program": "dft", "energy_above_hull_meV_per_atom": 0, "magnetic_order": "antiferromagnetic"}, "notes_on_the_results": {"notes": ["Because of the f moments of Ce, none of the figures below is given as a value.", "They are fitted to E = −Σ J e·e over pairs of unit vectors, so a positive J favours parallel spins. There are 4 couplings, out to 8.2 Å, which take in those of longer bonds. Of the couplings, 1 is too small to tell from none, and taken as none. The fit misses the energies by 0.01 meV per spin, where those energies span 1.1 meV per spin. The spins are Ce 1.0 μB, by the orders' net moments. Spin–orbit coupling is left out, and the functional describes the f moments of Ce badly, so what follows may be far from the truth.", "The chief couplings in meV, each with the first atom's number of such neighbours and how their spins lie: Ce–Ce −0.32 (2 at 4.40 Å, opposed), −0.24 (2 at 5.71 Å, opposed), 0.00 (4 at 8.15 Å, half opposed).", "All of one atom's couplings add up to: Ce +1.11 meV. In such a sum each counts as positive where it favours this order. In the model, parallel spins lie 1.1 meV per spin above this order, with the structure held.", "In the model this order is stable against every small turn, so no spiral, canting or other order lies lower.", "In a classical Monte Carlo (UppASD) it orders at 1.7 K, against 4.3 K in mean field. In one direction its order has next to no stiffness, since its layers or chains are hardly coupled or since couplings cancel, and a lone layer or chain of such spins never quite orders. So the Monte Carlo's figure is only an estimate: the temperature at which the order spreads across the finite sample that was simulated, or across one of its layers. Whether and where the real crystal orders would depend on its anisotropy and on quantum fluctuations, which are left out. The Curie–Weiss temperature is −4.4 K.", "Magnons, by UppASD's linear spin-wave theory without anisotropy: their band is 2.2 meV wide, and long waves travel at 1.3 km/s in the fastest direction. The long waves' speed in the slowest direction couldn't be settled.", "The remaining notes are on the crystal's structure and ground state.", "Beside the open 4f shell of trivalent Ce, the gap in r²SCAN+rVV10 usually opens at the 4f levels, and one of this size was typically a third of HSE06's in our tests."]}, "run_times": {"this_property": ["r²SCAN+rVV10 single point, 7 runs (24 atoms, spin-polarised): from 70 s to 1.9 min (both of those: 12 k-points) on 16 vCPUs (AMD EPYC), summing to 11 min.", "r²SCAN+rVV10 single point, 5 runs (spin-polarised): from 1.9 min (12 atoms, 24 k-points) to 8.8 min (24 atoms, 12 k-points) on 4 vCPUs (AMD EPYC), summing to 27 min.", "UppASD, classical Heisenberg Monte Carlo temperature scan with the model's ground state and spin waves (4 spins and 16 couplings per cell, supercells of some thousands of spins): 49 s on 16 vCPUs (Intel Xeon).", "Together these used 5.1 vCPU-hours."]}}